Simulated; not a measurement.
{"formula": "SnTaF7", "space_group": "P2_1/m", "property": "electric field gradients and quadrupole couplings", "method": {"name": "r²SCAN", "program": "dft", "known_error": "In our tests on 74 crystals, 83 quadrupole couplings of various elements lay typically 10% from the measured ones, and within 25% four times in five, though small ones can be far off."}, "notes": ["The gradients are for atoms at rest. Vzz is the tensor's principal value of largest size. A coupling is the size of eQVzz/h, for the isotope's tabulated quadrupole moment Q (Stone, IAEA, INDC(NDS)-0833, 2021). A site's number counts its element's sites in the structure's order.", "Spin–orbit coupling is left out, which can move the gradients at and beside Sn and Ta. In our tests it moved some heavy elements' by next to nothing, and Bi's in Bi₂Se₃ by over half.", "The remaining notes are on the crystal's structure and ground state.", "The gap of a halide in r²SCAN is typically 25 to 35% too narrow, by our tests.", "With spin–orbit coupling a gap in r²SCAN is usually too narrow, so it needn't be nearer the real one than the gap without."], "caution": "The crystal's structure or ground state is in some doubt; see the notes after the results.", "values": {"sites": {"Sn": {"Vzz_1e21_V_per_m2": -10.5, "asymmetry": 0.42}, "Ta": {"Vzz_1e21_V_per_m2": 17.9, "asymmetry": 0.77, "Vzz_axis": "at 85° to its shortest bond (to F)", "isotope": "181Ta", "quadrupole_coupling_size_MHz": 1369, "highest_NQR_line_MHz": 275}, "F1": {"Vzz_1e21_V_per_m2": 9.17, "asymmetry": 0.44}, "F2": {"Vzz_1e21_V_per_m2": 12.2, "asymmetry": 0.34}, "F3": {"Vzz_1e21_V_per_m2": 13.6, "asymmetry": 0.09}, "F4": {"Vzz_1e21_V_per_m2": 9.54, "asymmetry": 0.65}, "F5": {"Vzz_1e21_V_per_m2": 7.44, "asymmetry": 0.56}}}, "structure": {"cell": {"a": 5.009, "b": 7.32, "c": 6.743, "beta": 92.66}, "sites": [["Sn", "2e", -0.0715, 0.25, 0.323], ["Ta", "2e", 0.4555, 0.25, 0.7972], ["F", "2e", 0.1607, 0.25, 0.9637], ["F", "2e", 0.5815, 0.25, 0.5115], ["F", "2e", 0.6205, 0.25, 0.0806], ["F", "4f", 0.2096, 0.0693, 0.6578], ["F", "4f", 0.3179, 0.545, 0.1981]], "relaxed_in": "r²SCAN", "starting_structure": "a calculated one from the Open Quantum Materials Database"}, "ground_state": {"method": "r²SCAN", "program": "dft", "energy_above_hull_meV_per_atom": 0, "magnetic_order": "none"}, "notes_on_the_results": {"notes": ["By Löwdin's projections, Ta's d orbitals hold 2.51 electrons, and dxy + dx²−y² − (dxz + dyz)/2 − dz² is +0.05, with z along the axis of Vzz. These counts move charge from anions to cations, so they compare only between sites with like neighbours, and to about 0.03 electron. A positive imbalance makes Vzz more positive, but uneven p orbitals, which aren't counted, often outweigh it.", "The remaining notes are on the crystal's structure and ground state.", "The crystal's relaxation moved far from the starting structure."]}, "run_times": {"this_property": ["r²SCAN single point with electric field gradients (18 atoms, 168 k-points): 9 s on 16 vCPUs (AMD EPYC).", "r²SCAN single point (18 atoms, 168 k-points): 12 s on 16 vCPUs (AMD EPYC).", "Together these used 5.6 vCPU-minutes."]}}